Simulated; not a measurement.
{"formula": "Mn(O2)2", "space_group": "P2/m", "property": "magnetic ground state among collinear orders", "method": {"name": "r²SCAN", "program": "dft", "known_error": "On oxides and halides that come out as metals without a U in our tests, it told rightly whether a magnet has a net moment or is an antiferromagnet in 25 of 44, and gave moments to 32 of 38 that have no magnetic order. Its competing phases and elements may have used any of our builds. Put on one zero, their energies agreed within 0.13 meV per atom in nine of ten, but about one magnetic run in fifty ended in another state."}, "notes": ["The moments are spins alone, and a site's is that within a sphere whose radius is about 0.4 of its atom's shortest bond.", "A label such as O1 counts that element's sites, in the structure's order.", "The polarisation is averaged over about 0.1 eV.", "r²SCAN can give a metal moments that are too large, or that the real one lacks, and can choose the wrong order."], "caution": "Some of these results are doubtful; see the notes after them.", "structure": {"cell": {"a": 3.752, "b": 3.05, "c": 4.531, "beta": 91.23}, "sites": [["Mn", "1a", 0, 0, 0], ["O", "2m", 0.132, 0, 0.5999], ["O", "2n", 0.3442, 0.5, 0.0835]], "relaxed_in": "r²SCAN", "starting_structure": "a calculated one from the Open Quantum Materials Database"}, "values": {"magnetic_order": "ferromagnetic", "kind_of_order_is_decided_in_this_method": true, "net_moment_μB_per_formula_unit": 3.0, "magnetisation_T": 0.67, "site_moments_μB": {"Mn": 3.08, "O1": -0.2}, "spin_polarisation_at_fermi_level_percent": 100, "whole_band_gap_of_the_insulating_spin_eV": 1.43, "list_of_orders": [{"order": "parallel spins", "energy_meV_per_magnetic_atom": 0}, {"order": "spins opposed in all of the Mn–Mn pairs at 3.05 Å, all at 3.75 Å and none at 4.53 Å", "energy_meV_per_magnetic_atom": 92}, {"order": "spins opposed in half of the Mn–Mn pairs at 3.05 Å, all at 3.75 Å and none at 4.53 Å", "energy_meV_per_magnetic_atom": 93}, {"order": "spins opposed in none of the Mn–Mn pairs at 3.05 Å, all at 3.75 Å and none at 4.53 Å", "energy_meV_per_magnetic_atom": 103}]}, "ground_state": {"method": "r²SCAN", "program": "dft", "energy_above_hull_meV_per_atom": 483}, "notes_on_the_results": {"notes": ["By their coarse meshes of k-points, the list's energies can be several meV off.", "This is the lowest state found from ten collinear starts. The list's distances and energies, per Mn, are from rougher runs with fewer k-points, on the structure relaxed from parallel spins. With the two compared states relaxed and with the full k-points, the best other state of short period (spins opposed in none of the pairs at 3.05 Å, none at 3.75 Å and all at 4.53 Å) lies 65 meV per Mn higher. An order that turns over less often, as with two layers up and two down, or unevenly, as with one spin in four, lies closer to parallel spins, at +62 meV per Mn with the full k-points, but isn't counted as the best other state. The list leaves out further states, from +106 up.", "The best other state, which lay at +106 meV per Mn in the rougher runs, has relaxed into a structure that differs from the ground state's by a strain of up to 2.2% and shifts of up to 0.02 Å. A start with parallel spins that is relaxed from there reaches no clearly lower form.", "It is a half-metal, with its gap in the minority spin. The crystal's O₂ or O₃ groups have unpaired electrons, which r²SCAN spreads into a band. The superoxides of K, Rb and Cs are really insulators (Kováčik et al., 2012, arXiv:1206.1423), and this crystal may well be one too."]}}